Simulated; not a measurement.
{"material": "Pd₂Ge on InP(001)", "family": "semiconductors under one contact", "design": {"semiconductor": "InP", "face": "(001)", "contact": "Pd2Ge"}, "name": "Pd₂Ge on InP(001)", "semiconductor": "InP", "semiconductor_face": "(001)", "contact": "Pd2Ge", "contact_structure": "Fe₂P type", "contact_space_group": "P-62m", "spin": "none, so any magnetic order is left out", "terminating_element": null, "segregated_element": null, "method": "Periodic cells of alternating semiconductor and contact, each with two interfaces and its own orientation of the contact, which takes the strain. The learned potential PET-MAD chose each cell's endings and arrangement. Our DFT code then relaxed all but the semiconductor's middle in r²SCAN (PAW, 480 eV). A barrier joins r²SCAN's Fermi level to the bulk's HSE06 band edges through the electrostatic potential in that middle, with spin–orbit coupling in the valence edge. It and the interface energy are means of the cell's two interfaces. The interface energy is against the bulk semiconductor and the strained contact, whose strain energy is the learned potential's, at the chemical potentials given, which are in the middle of any range that is left free, and against the pure element for any added atoms. That with no reservoir has each cell at the potentials that favour it least, of those that the two crystals allow. A relaxation has settled once its forces are under 0.12 eV/Å and the next step promises under 0.03 eV, or once they are under 0.35 eV/Å and two steps have gained under 0.03 eV.", "check_against_measurements": {"summary": "The calculated electron barriers were compared with 84 published values, for cleanly laid metals and a few silicides on 16 semiconductors, and their difference between two semiconductors under one contact was 0.42 eV off (root mean square), or 0.38 eV without two partly finished cases. Diamond, SiC, GaN and ZnO were then set aside, as their barriers had been 0.6 to 1.2 eV off in separate checks of changing the contact, and on the other eleven it was 0.30 eV off, against 0.58 eV for predicting none, with barriers that were 0.16 eV too low on average, and nearly 0.4 eV on ZnS, ZnTe and CdTe. The difference between two contacts on one III–V crystal was worse than predicting none, and so was that between two nitrides or other such compounds on Si or Ge. On Ge, counting a later comparison, six of the seven contacts that were calculated under 0.35 eV measure 0.49 to 0.60. The ordered alloys, InAs, GaSb, AlSb, AlP, BP, BAs, BeTe, CdSe, the polar faces of CdS, compound contacts on any of these but Si and Ge, hole barriers, interface energies and the effect of changing the face are unchecked.", "properties": {"electron barrier": {"bar": "missed, with an error in a change of 0.42 eV, against a bar of 0.40 and 1.50 for predicting no change, once two partly finished cases are counted", "least_change_taken_as_resolved": "0.45 eV"}}, "failed": {"a barrier's change between two contacts on one III–V crystal": "an error in a change of 0.22 eV, against a bar of 0.40 and 0.17 for predicting no change", "a barrier's change between two nitrides or other such compounds on Si or Ge": "an error in a change of 0.36 eV, against a bar of 0.40 and 0.26 for predicting no change"}}, "notes": ["with one cell, the barrier is that of the arrangement found, and another search could give a different one", "every interface is clean and at 0 K; the search lets the outer 3 to 4 Å of each crystal mix, which for a reactive metal can take up most or all of the contact, as that may be only 11 Å thick", "the search is short and can miss the lowest arrangement, and the barriers have no image lowering or band bending", "the k-mesh is shifted to leave out the zone's centre, so states at a band's very edge aren't sampled; a negative barrier means that the Fermi level lies in the band, and its size is rough", "VASP supplied the band edges' small steps from the k-mesh to the true extrema, and the spin–orbit shift"], "electron_barrier_eV": 0.45, "hole_barrier_eV": 0.89, "hse06_band_gap_eV": 1.34, "interface_energy_J_per_m2": 0.74, "interface_energy_with_no_reservoir_J_per_m2": 1.07, "values_are": "means over the cells", "cells_without_a_result": 0, "barrier_standard_error_eV": 0.14, "barrier_standard_error_is": "from the 0.14 eV by which such a contact's cells usually scatter", "chemical_potentials_against_the_elements_eV": {"In": -0.38, "P": -0.38, "Pd": -0.4, "Ge": -0.8}, "cells": [{"contact_face": "(10-10)", "contact_strains_percent": [-1.2, -5.6], "area_angstrom2": 87.1, "formula": "Ge29In45P43Pd65", "electron_barrier_eV": 0.45, "hole_barrier_eV": 0.89, "interface_energy_J_per_m2": 0.74, "rough_electron_barriers_at_the_semiconductors_upper_and_lower_faces_from_the_field_in_its_middle_eV": [0.4, 0.5], "k_mesh": [4, 4, 1], "largest_force_eV_per_angstrom": 0.045, "relaxation_settled": true, "thickest_mixed_layer_angstrom": 0.3, "contact_atoms": 94, "contact_atoms_over_3.6_angstrom_from_the_semiconductors": 65, "structure_from_the_learned_potential": {"lattice_angstrom": [[4.174, 8.349, 0.0], [-8.349, 4.174, 0.0], [0.611, -2.748, 42.309]], "species": ["Pd", "Pd", "Pd", "Pd", "Ge", "Ge", "Ge", "Ge", "Pd", "Pd", "Pd", "Pd", "Pd", "Pd", "P", "P", "Pd", "Ge", "Pd", "Pd", "Pd", "Pd", "Pd", "P", "In", "In", "In", "In", "In", "P", "P", "P", "P", "P", "In", "In", "In", "In", "In", "P", "P", "P", "P", "P", "In", "In", "In", "In", "In", "P", "P", "P", "P", "P", "In", "In", "In", "In", "In", "P", "P", "P", "P", "P", "In", "In", "In", "In", "In", "P", "P", "P", "P", "P", "In", "In", "In", "In", "In", "P", "P", "P", "P", "P", "In", "In", "In", "In", "In", "P", "P", "P", "P", "P", "In", "In", "In", "In", "In", "P", "P", "P", "P", "P", "In", "In", "Pd", "In", "In", "In", "Pd", "Pd", "Pd", "Pd", "Pd", "Ge", "Ge", "Ge", "Ge", "Pd", "Pd", "Pd", "Ge", "Ge", "Pd", "Pd", "Ge", "Ge", "Pd", "Pd", "Pd", "Pd", "Pd", "Pd", "Pd", "Pd", "Pd", "Pd", "Ge", "Ge", "Ge", "Ge", "Pd", "Pd", "Pd", "Pd", "Pd", "Pd", "Pd", "Pd", "Ge", "Ge", "Ge", "Ge", "Pd", "Pd", "Pd", "Pd", "Pd", "Pd", "Pd", "Pd", "Ge", "Ge", "Ge", "Ge", "Pd", "Pd", "Pd", "Pd", "Pd", "Pd", "Pd", "Pd", "Ge", "Ge", "Ge", "Ge", "Pd", "Pd", "Pd", "Pd"], "cartesian_positions_angstrom": [[-4.502, 8.558, -14.968], [0.808, 3.269, -14.844], [-1.316, 9.556, -14.824], [-2.368, 2.312, -14.744], [-3.484, 10.85, -14.558], [1.642, 5.64, -14.502], [-4.514, 3.602, -14.466], [-1.362, 4.637, -14.44], [-0.041, 0.686, -14.278], [0.914, 7.997, -14.244], [-2.313, 6.917, -14.138], [-5.218, 5.957, -14.07], [-6.396, 3.666, -12.729], [3.089, 6.863, -12.767], [-0.91, 8.22, -12.747], [-7.116, 6.063, -12.643], [-3.142, 4.699, -12.558], [2.339, 9.243, -12.617], [-3.099, 9.161, -12.527], [-6.055, 8.295, -12.499], [-0.728, 3.138, -12.419], [-0.083, 6.026, -12.452], [0.056, 10.318, -12.372], [-4.009, 6.991, -12.266], [1.808, 6.179, -10.503], [-1.826, 6.152, -10.427], [-1.853, 10.468, -10.439], [-6.032, 6.314, -10.267], [-2.445, 2.221, -10.266], [-2.054, 8.332, -8.962], [2.039, 8.312, -8.96], [-6.229, 4.168, -8.87], [2.086, 4.222, -8.812], [-2.105, 4.212, -8.758], [-0.005, 8.324, -7.414], [-4.196, 4.196, -7.295], [-4.11, 8.385, -7.425], [-0.05, -0.014, -7.464], [0.009, 4.14, -7.316], [-4.177, 2.06, -5.908], [-4.175, 6.313, -5.9], [-4.165, 10.452, -5.929], [-0.001, 2.032, -5.908], [0.0, 6.261, -5.899], [2.087, 6.262, -4.428], [-2.087, 2.087, -4.428], [-2.087, 6.262, -4.428], [-2.087, 10.436, -4.428], [-6.262, 6.262, -4.428], [2.087, 8.349, -2.952], [-2.087, 4.174, -2.952], [-2.087, 8.349, -2.952], [-6.262, 4.174, -2.952], [2.087, 4.174, -2.952], [-4.174, 8.349, -1.476], [0.0, 0.0, -1.476], [0.0, 4.174, -1.476], [0.0, 8.349, -1.476], [-4.174, 4.174, -1.476], [-4.174, 10.436, 0.0], [0.0, 2.087, 0.0], [0.0, 6.262, 0.0], [-4.174, 2.087, 0.0], [-4.174, 6.262, 0.0], [-2.087, 6.262, 1.476], [-2.087, 10.436, 1.476], [-6.262, 6.262, 1.476], [2.087, 6.262, 1.476], [-2.087, 2.087, 1.476], [-2.087, 8.349, 2.952], [-6.262, 4.174, 2.952], [2.087, 4.174, 2.952], [2.087, 8.349, 2.952], [-2.087, 4.174, 2.952], [0.0, 4.174, 4.428], [0.0, 8.349, 4.428], [-4.174, 4.174, 4.428], [-4.174, 8.349, 4.428], [0.0, 0.0, 4.428], [-0.0, 6.259, 5.91], [-4.176, 2.086, 5.907], [-4.176, 6.261, 5.907], [-4.178, 10.438, 5.907], [0.007, 2.085, 5.913], [-6.256, 6.258, 7.391], [2.086, 6.272, 7.383], [-2.086, 2.075, 7.373], [-2.093, 6.273, 7.376], [-2.092, 10.434, 7.376], [-2.081, 4.172, 8.838], [-6.191, 8.357, 8.861], [-2.086, 8.354, 8.87], [-6.294, 4.158, 8.867], [2.044, 8.352, 8.877], [0.042, 4.209, 10.258], [-4.177, 4.164, 10.29], [4.124, 8.312, 10.34], [-0.033, 8.384, 10.373], [-4.126, 8.37, 10.392], [-0.056, 2.125, 11.716], [-4.116, 6.225, 11.823], [0.014, 6.252, 11.844], [-4.152, 10.44, 11.897], [-0.146, 10.486, 11.946], [-6.297, 5.971, 13.088], [-2.039, 5.662, 13.288], [0.347, 8.478, 13.318], [-2.104, 2.389, 13.294], [2.118, 6.256, 13.403], [-2.206, 11.006, 13.551], [-6.884, 4.764, 15.327], [-3.851, 5.893, 15.362], [-0.835, 6.867, 15.374], [2.359, 7.988, 15.43], [-1.637, 4.039, 15.473], [-2.913, 8.159, 15.713], [-0.67, 1.791, 15.652], [-5.993, 7.118, 15.703], [0.176, 9.114, 15.695], [-3.65, 10.467, 15.87], [1.588, 5.235, 15.821], [-4.7, 3.098, 15.802], [-0.362, 5.36, 17.406], [-3.316, 4.38, 17.434], [-2.549, 1.989, 17.479], [0.51, 3.071, 17.504], [-6.434, 3.367, 17.609], [2.839, 6.518, 17.599], [-4.683, 8.337, 17.63], [-1.554, 9.343, 17.63], [-5.468, 5.626, 17.717], [-0.226, 0.358, 17.7], [-2.42, 6.66, 17.756], [0.643, 7.607, 17.73], [1.46, 5.167, 19.229], [-1.585, 4.144, 19.24], [-3.631, 10.43, 19.283], [-4.58, 3.145, 19.254], [-6.042, 7.084, 19.678], [-0.803, 1.844, 19.637], [-2.878, 8.144, 19.711], [0.283, 9.167, 19.653], [-0.726, 6.745, 20.081], [-3.819, 5.749, 20.063], [2.439, 7.753, 19.981], [-6.903, 4.659, 20.036], [0.285, 3.641, 21.351], [-2.762, 2.63, 21.355], [-4.915, 8.9, 21.345], [-1.682, 9.951, 21.336], [1.261, 6.016, 21.66], [-1.875, 5.02, 21.682], [-3.904, 11.238, 21.678], [-4.936, 3.99, 21.675], [0.579, 8.353, 22.024], [-2.633, 7.351, 22.092], [-0.552, 1.0, 22.001], [-5.764, 6.289, 22.069], [-0.503, 6.247, 23.706], [-3.677, 5.245, 23.768], [2.638, 7.253, 23.726], [-6.793, 4.145, 23.702], [-1.232, 8.668, 23.698], [-4.469, 7.612, 23.763], [-2.334, 1.312, 23.748], [0.688, 2.353, 23.69], [1.726, 4.579, 23.701], [-1.425, 3.595, 23.714], [-3.401, 9.81, 23.701], [-4.456, 2.572, 23.693], [0.546, 8.342, 25.438], [-2.543, 7.382, 25.376], [-0.525, 1.047, 25.462], [-5.867, 6.298, 25.388], [1.311, 6.048, 25.695], [-1.901, 5.032, 25.737], [-3.922, 11.262, 25.685], [-4.974, 4.008, 25.726], [-1.642, 10.007, 26.078], [-4.87, 8.876, 26.077], [-2.816, 2.628, 26.09], [0.227, 3.718, 26.079]]}, "structure_relaxed_in_r2scan": {"lattice_angstrom": [[4.174, 8.349, 0.0], [-8.349, 4.174, 0.0], [0.601, -2.736, 42.288]], "species": ["Pd", "Pd", "Pd", "Pd", "Ge", "Ge", "Ge", "Ge", "Pd", "Pd", "Pd", "Pd", "Pd", "Pd", "P", "P", "Pd", "Ge", "Pd", "Pd", "Pd", "Pd", "Pd", "P", "In", "In", "In", "In", "In", "P", "P", "P", "P", "P", "In", "In", "In", "In", "In", "P", "P", "P", "P", "P", "In", "In", "In", "In", "In", "P", "P", "P", "P", "P", "In", "In", "In", "In", "In", "P", "P", "P", "P", "P", "In", "In", "In", "In", "In", "P", "P", "P", "P", "P", "In", "In", "In", "In", "In", "P", "P", "P", "P", "P", "In", "In", "In", "In", "In", "P", "P", "P", "P", "P", "In", "In", "In", "In", "In", "P", "P", "P", "P", "P", "In", "In", "Pd", "In", "In", "In", "Pd", "Pd", "Pd", "Pd", "Pd", "Ge", "Ge", "Ge", "Ge", "Pd", "Pd", "Pd", "Ge", "Ge", "Pd", "Pd", "Ge", "Ge", "Pd", "Pd", "Pd", "Pd", "Pd", "Pd", "Pd", "Pd", "Pd", "Pd", "Ge", "Ge", "Ge", "Ge", "Pd", "Pd", "Pd", "Pd", "Pd", "Pd", "Pd", "Pd", "Ge", "Ge", "Ge", "Ge", "Pd", "Pd", "Pd", "Pd", "Pd", "Pd", "Pd", "Pd", "Ge", "Ge", "Ge", "Ge", "Pd", "Pd", "Pd", "Pd", "Pd", "Pd", "Pd", "Pd", "Ge", "Ge", "Ge", "Ge", "Pd", "Pd", "Pd", "Pd"], "cartesian_positions_angstrom": [[-4.495, 8.524, -14.962], [0.786, 3.248, -14.813], [-1.287, 9.563, -14.843], [-2.347, 2.293, -14.772], [-3.47, 10.82, -14.544], [1.66, 5.633, -14.496], [-4.482, 3.605, -14.462], [-1.392, 4.632, -14.437], [-0.047, 0.639, -14.315], [0.939, 8.002, -14.219], [-2.28, 6.932, -14.15], [-5.218, 5.939, -14.067], [-6.407, 3.712, -12.704], [3.106, 6.849, -12.757], [-0.889, 8.244, -12.718], [-7.172, 6.072, -12.673], [-3.146, 4.769, -12.498], [2.387, 9.229, -12.58], [-3.073, 9.164, -12.536], [-6.057, 8.282, -12.485], [-0.786, 3.144, -12.4], [-0.092, 6.024, -12.474], [0.086, 10.351, -12.42], [-4.019, 6.992, -12.239], [1.792, 6.181, -10.502], [-1.799, 6.175, -10.414], [-1.792, 10.457, -10.45], [-6.044, 6.33, -10.286], [-2.469, 2.24, -10.264], [-2.064, 8.342, -8.957], [2.037, 8.328, -8.972], [-6.234, 4.173, -8.904], [2.072, 4.229, -8.816], [-2.104, 4.224, -8.747], [-0.003, 8.326, -7.418], [-4.21, 4.201, -7.31], [-4.124, 8.387, -7.424], [-0.051, -0.013, -7.476], [0.009, 4.136, -7.312], [-4.18, 2.065, -5.909], [-4.179, 6.315, -5.898], [-4.166, 10.459, -5.928], [-0.002, 2.027, -5.906], [-0.001, 6.262, -5.894], [2.087, 6.262, -4.428], [-2.087, 2.087, -4.428], [-2.087, 6.262, -4.428], [-2.087, 10.436, -4.428], [-6.262, 6.262, -4.428], [2.087, 8.349, -2.952], [-2.087, 4.174, -2.952], [-2.087, 8.349, -2.952], [-6.262, 4.174, -2.952], [2.087, 4.174, -2.952], [-4.174, 8.349, -1.476], [0.0, 0.0, -1.476], [0.0, 4.174, -1.476], [0.0, 8.349, -1.476], [-4.174, 4.174, -1.476], [-4.174, 10.436, 0.0], [0.0, 2.087, 0.0], [0.0, 6.262, 0.0], [-4.174, 2.087, 0.0], [-4.174, 6.262, 0.0], [-2.087, 6.262, 1.476], [-2.087, 10.436, 1.476], [-6.262, 6.262, 1.476], [2.087, 6.262, 1.476], [-2.087, 2.087, 1.476], [-2.087, 8.349, 2.952], [-6.262, 4.174, 2.952], [2.087, 4.174, 2.952], [2.087, 8.349, 2.952], [-2.087, 4.174, 2.952], [0.0, 4.174, 4.428], [0.0, 8.349, 4.428], [-4.174, 4.174, 4.428], [-4.174, 8.349, 4.428], [0.0, 0.0, 4.428], [-0.004, 6.26, 5.907], [-4.175, 2.086, 5.902], [-4.184, 6.261, 5.902], [-4.181, 10.44, 5.901], [0.005, 2.086, 5.91], [-6.26, 6.256, 7.399], [2.083, 6.27, 7.385], [-2.087, 2.074, 7.381], [-2.1, 6.262, 7.377], [-2.092, 10.437, 7.374], [-2.094, 4.169, 8.84], [-6.197, 8.361, 8.858], [-2.093, 8.351, 8.85], [-6.301, 4.157, 8.866], [2.04, 8.348, 8.878], [0.037, 4.21, 10.259], [-4.189, 4.156, 10.304], [4.117, 8.315, 10.355], [-0.049, 8.375, 10.375], [-4.123, 8.374, 10.388], [-0.062, 2.132, 11.712], [-4.111, 6.226, 11.8], [-0.004, 6.245, 11.857], [-4.162, 10.436, 11.905], [-0.167, 10.472, 11.942], [-6.288, 6.016, 13.093], [-2.062, 5.668, 13.313], [0.409, 8.507, 13.344], [-2.105, 2.402, 13.301], [2.104, 6.216, 13.416], [-2.214, 11.002, 13.556], [-6.875, 4.738, 15.319], [-3.848, 5.905, 15.409], [-0.825, 6.893, 15.382], [2.386, 7.962, 15.435], [-1.641, 4.024, 15.491], [-2.904, 8.159, 15.675], [-0.672, 1.774, 15.631], [-6.002, 7.126, 15.669], [0.229, 9.125, 15.715], [-3.641, 10.451, 15.885], [1.595, 5.231, 15.853], [-4.671, 3.095, 15.811], [-0.363, 5.379, 17.411], [-3.322, 4.407, 17.468], [-2.558, 2.02, 17.506], [0.486, 3.093, 17.456], [-6.438, 3.386, 17.585], [2.852, 6.523, 17.619], [-4.666, 8.349, 17.627], [-1.546, 9.361, 17.614], [-5.492, 5.648, 17.708], [-0.231, 0.38, 17.703], [-2.406, 6.69, 17.754], [0.654, 7.625, 17.738], [1.461, 5.14, 19.23], [-1.564, 4.136, 19.257], [-3.596, 10.422, 19.283], [-4.602, 3.12, 19.266], [-6.026, 7.079, 19.667], [-0.793, 1.841, 19.631], [-2.884, 8.134, 19.71], [0.285, 9.163, 19.657], [-0.72, 6.74, 20.075], [-3.808, 5.724, 20.039], [2.45, 7.728, 19.985], [-6.898, 4.658, 20.028], [0.299, 3.629, 21.356], [-2.75, 2.62, 21.357], [-4.916, 8.892, 21.333], [-1.677, 9.922, 21.342], [1.261, 6.015, 21.655], [-1.876, 5.02, 21.686], [-3.891, 11.235, 21.672], [-4.935, 3.982, 21.668], [0.594, 8.344, 22.015], [-2.646, 7.328, 22.081], [-0.543, 0.986, 21.982], [-5.74, 6.275, 22.048], [-0.51, 6.282, 23.708], [-3.685, 5.259, 23.795], [2.636, 7.29, 23.738], [-6.803, 4.165, 23.688], [-1.248, 8.676, 23.684], [-4.483, 7.617, 23.758], [-2.33, 1.345, 23.728], [0.698, 2.37, 23.667], [1.72, 4.612, 23.706], [-1.413, 3.629, 23.725], [-3.417, 9.827, 23.707], [-4.469, 2.587, 23.691], [0.564, 8.352, 25.416], [-2.561, 7.376, 25.381], [-0.511, 1.054, 25.452], [-5.872, 6.27, 25.396], [1.304, 6.058, 25.692], [-1.893, 5.04, 25.73], [-3.917, 11.27, 25.67], [-4.983, 3.986, 25.725], [-1.617, 9.969, 26.084], [-4.902, 8.858, 26.06], [-2.805, 2.619, 26.08], [0.253, 3.704, 26.097]]}}], "notes_on_the_results": {"notes": ["the search could add or remove atoms at the chemical potentials given, as if from a reservoir, and the interface energy includes what that gained; had the two crystals been their only source, with pure elements left over, the same cells would give 1.07 J/m², or less if those elements reacted in turn"]}, "run_times": ["structure search with the learned potential PET-MAD (182 atoms): 1,059 s on 16 vCPUs (AMD EPYC).", "r²SCAN relaxation in our DFT code (182 atoms): 261 s on 16 vCPUs (AMD EPYC).", "r²SCAN single point in our DFT code (182 atoms): 1,182 s on 60 vCPUs (Intel Xeon)."]}